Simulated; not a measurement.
{"formula": "YPd2Zn3", "space_group": "P6/mmm", "property": "plasma frequency and Fermi velocity", "method": {"name": "r²SCAN", "program": "The DFT code and BoltzTraP2 26.3.1", "known_error": "In our tests on 28 metals, its plasma frequencies missed the measured ones by 13% in the median and were mostly too high, most of all in the magnets Fe and FeSn, at 1.7 and 2.6 times the measured."}, "notes": ["BoltzTraP2 interpolated the bands from 396 irreducible k-points. The sums over the Fermi surface are at 300 K, without spin–orbit coupling. The plasma frequency is Drude's, unscreened. All electrons are taken to have one mean free path λ, which isn't calculated. Correlations that make electrons heavier are left out."], "structure": {"cell": {"a": 5.218, "c": 4.302}, "sites": [["Y", "1a", 0, 0, 0], ["Pd", "2c", "1/3", "2/3", 0], ["Zn", "3g", 0.5, 0, 0.5]], "relaxed_in": "r²SCAN", "starting_structure": "a calculated one from the Open Quantum Materials Database"}, "values": {"plasma_frequency_eV": 6.16, "rms_fermi_velocity_1e5_m_per_s": 7.02, "resistivity_times_mean_free_path_1e-16_ohm_m2": 9.98, "lowest_plasma_frequency_eV": 5.6, "highest_plasma_frequency_eV": 7.17, "resistivity_times_mean_free_path_along_best_axis_1e-16_ohm_m2": 8.01, "resistivity_times_mean_free_path_along_worst_axis_1e-16_ohm_m2": 11.4}, "ground_state": {"method": "r²SCAN", "program": "dft", "energy_above_hull_meV_per_atom": 0, "magnetic_order": "none"}, "notes_on_the_results": {"notes": ["The plasma frequency is 5.60 eV in the ab plane and 7.17 along c, with a root mean square of 6.16. On their own k-mesh, these sums have 0.50 states per eV and atom at the Fermi level.", "The resistivity times λ is 11.4 × 10⁻¹⁶ Ω m² in the ab plane and 8.01 along c, with a harmonic mean of 9.98."]}, "run_times": {"this_property": ["r²SCAN single point with band energies, 4 runs (6 atoms, 576 k-points): from 10 s (bands at 72 k-points) to 19 s (bands at 320 k-points) on 4 vCPUs (AMD EPYC), summing to 59 s.", "r²SCAN single point with band energies (6 atoms, 576 k-points, bands at 396 k-points): 7 s on 16 vCPUs (AMD EPYC).", "BoltzTraP2, band interpolation and Boltzmann transport, 3 runs (6 atoms, 4 bands): from 12 s (72 irreducible k-points) to 16 s (396 irreducible k-points) on 4 vCPUs (AMD EPYC), summing to 40 s.", "Together these used 8.5 vCPU-minutes."]}}